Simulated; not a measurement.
{"formula": "YIn3S6", "space_group": "P2_1/m", "property": "point defect", "of": {"defect": "interstitial H"}, "method": {"name": "DD-RSH-CAM supercell at one k-point, with the atoms held where r²SCAN left them after a search in PBEsol, and corrected for its size", "program": "VASP 6.6.1, with our DFT code for the band gap and the permittivities, and pydefect 0.10.1 for the correction", "known_error": "Hydrogen's levels were 0.13 eV from measured ones on average in eight semiconductors."}, "notes": ["Charges from +1 to −1 were calculated, in a supercell of 60 atoms whose images lie 10.8 Å apart. There, at one mean-value k-point, away from Γ, VASP relaxed eleven defect structures with PBEsol, and then, with r²SCAN, the best at each charge that the defect held. A relaxation stops, often at its first step in the second functional, once it is predicted to gain under 4 meV more in the first or 8 meV in the second, and that gain is counted. One that runs out of steps may have up to 50 meV left. The size correction (after Kumagai and Oba) uses a static permittivity of 17 to 22 by axis.", "Only its likeliest places were calculated, so a lower one may have been missed. Only the nearest neighbours are listed, so longer bonds may be left out.", "A shallow level's depth isn't the hybrid's own, since the model takes its mass and permittivity from the study in r²SCAN.", "The remaining notes are on the crystal's structure and ground state.", "The gap in r²SCAN is typically 20 to 30% too narrow, by our tests."], "caution": "Some of these results are doubtful; see the notes after them.", "structure": {"cell": {"a": 10.85, "b": 3.852, "c": 11.221, "beta": 111.95}, "sites": [["Y", "2e", 0.2019, 0.25, 0.051], ["In", "2e", 0.334, 0.25, 0.4387], ["In", "2e", 0.5962, 0.25, 0.1692], ["In", "2e", 0.9824, 0.25, 0.7048], ["S", "2e", 0.1049, 0.25, 0.4515], ["S", "2e", 0.2396, 0.25, 0.7976], ["S", "2e", 0.5616, 0.25, 0.3961], ["S", "2e", 0.5895, 0.25, 0.9283], ["S", "2e", 0.7606, 0.25, 0.7449], ["S", "2e", 0.9631, 0.25, 0.101]], "relaxed_in": "r²SCAN", "starting_structure": "a calculated one from the Alexandria database"}, "values": {"host_band_gap_eV": 2.16, "stable_charges": [1, 0], "transition_levels": [{"charges": "+1/0", "above_valence_band_eV": 2.16, "below_conduction_band_eV": 0.0, "kind": "shallow donor"}]}, "ground_state": {"method": "r²SCAN", "program": "our DFT code", "energy_above_hull_meV_per_atom": 34, "magnetic_order": "none"}, "notes_on_the_results": {"notes": ["VASP then ran DD-RSH-CAM on two of the defect's structures and on the perfect cell, with the atoms held. Those are the states that were stable in r²SCAN or might become so, and the hybrid hasn't tested any other charge. The valence-band top is the perfect cell's highest level, moved by r²SCAN's step from its k-point to the true top, and the gap of 2.2 eV is DD-RSH-CAM's by our DFT code. DD-RSH-CAM's share of exact exchange falls from 100% at short range to 13% at long range, which is the inverse of the crystal's electronic permittivity, and is half way between at 0.4 Å.", "As the Fermi level rises through the gap, the defect's charge goes from +1 to 0. (+1/0) is shallow: no deeper state of its electron was found, and a hydrogen-like model with a calculated band mass of 0.23 free-electron masses binds it by under 0.01 eV. No negative state was found to be stable in the gap.", "Counting from the valence-band top, the study from r²SCAN's energies, in HSE06's gap of 2.0 eV, has (+1/0) shallow, under 0.01 eV from the conduction-band bottom by a hydrogen-like model.", "At a charge of +1, it has 1 S at 1.40 Å.", "In DD-RSH-CAM some of the charge is in a band at a charge of 0, so that state is left out.", "These further numbers aren't settled. A state at a charge of 0 isn't counted, since some of the charge is in a band. If it is counted, then by DD-RSH-CAM's own states, at +1 and 0, (+1/0) lies 0.20 eV inside the conduction band. The energy of so spread an electron depends on the cell. At its one k-point, the perfect crystal's lowest empty level lies 0.50 eV above the conduction-band bottom, and the electron gains up to 0.22 eV by exchange with itself."]}, "run_times": {"this_property": ["Our DFT code, r²SCAN DFPT permittivity and Born charges with their ground state (20 atoms, 40 k-points, further k-points of its own for the field's response): 29 s on 16 vCPUs (AMD EPYC).", "Our DFT code, RPA@r²SCAN dielectric matrix at one q-point with its ground state (20 atoms, 2 k-points, 1,814 empty bands, 150 eV screening cutoff): 78 s on 16 vCPUs (Intel Xeon).", "Our DFT code, DD-RSH-CAM single point (20 atoms, 30 k-points): 3.2 min on 16 vCPUs (Intel Xeon).", "Our DFT code, DD-RSH-CAM's screened stand-in single point with band energies (20 atoms, 30 k-points, bands at 3 k-points): 4.3 min on 16 vCPUs (Intel Xeon).", "Our DFT code, r²SCAN single point (20 atoms, 24 k-points): 14 s on 4 vCPUs (Intel Xeon 6975P-C).", "Our DFT code, HSE06 single point with band energies (20 atoms, 30 k-points, bands at 3 k-points): 3.9 min on 16 vCPUs (AMD EPYC).", "Our DFT code, r²SCAN single point with band energies (20 atoms, 48 k-points, bands at 4 k-points): 21 s on 4 vCPUs (Intel Xeon).", "Our DFT code, r²SCAN DFPT Γ-point phonons, permittivity and Born charges with their ground state (20 atoms, 40 k-points, further k-points of its own for the field's response): 5.2 min on 4 vCPUs (AMD EPYC).", "pydefect, finite-size charge corrections, 15 runs: 2 s each on 4 vCPUs (Intel Xeon), summing to 30 s.", "Its runs, timed or not, include those on the perfect crystal, and the semilocal search for the defect's structures."]}}